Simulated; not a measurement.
{"formula": "AgIn2", "space_group": "Cmmm", "property": "relaxed structure and formation energy", "method": {"name": "r²SCAN", "program": "dft", "known_error": "On alloys and other crystals with few anions or none in our tests, it missed measured formation enthalpies by 0.05 eV per atom and volumes by 1.5% on average. Its competing phases and elements may have used any of our builds. Put on one zero, their energies agreed within 0.13 meV per atom in nine of ten, but about one magnetic run in fifty ended in another state."}, "notes": ["The hull is built from a list of measured and predicted phases of these elements, in the same method. Most of those were relaxed by a learned potential and then loosely by DFT, which in a few left the potential's cell as it was.", "In our tests the cohesive energies of 22 transition metals missed by 0.4 eV per atom on average, and a compound carries its elements' errors in proportion.", "The states at the Fermi level are averaged over about 0.1 eV.", "The formation energy is relative to fcc Ag and tetragonal In."], "caution": "Some of these results are doubtful; see the notes after them.", "values": {"formation_energy_eV_per_atom": -0.031, "energy_above_hull_meV_per_atom": 34, "cohesive_energy_eV_per_atom": 2.59, "band_gap_eV": 0.0, "states_at_fermi_level_per_eV_per_atom": 0.35, "unenhanced_sommerfeld_coefficient_mJ_per_K2_per_mol_of_atoms": 0.83, "density_g_per_cm3": 8.31, "volume_Å3_per_atom": 22.47, "magnetic_order": "none", "dimensions_of_bonding": 3, "is_polar": false, "nearest_neighbours_Å": {"Ag–In": 3.0}, "neighbours": {"Ag": "8 In at 3.00 Å and 4 Ag (2 at 3.12 and 2 at 3.29 Å) [cuboctahedron]", "In": "4 Ag at 3.00 Å and 6 In (4 at 3.12 and 2 at 3.29 Å)"}, "lowest_mixture_of_other_formulas": [{"formula": "AgIn3", "space_group": "Pm-3m", "share_of_atoms": 0.754, "formation_energy_eV_per_atom": -0.043, "structure_is_by_analogy": true}, {"formula": "Ag10In7", "space_group": "C2/m", "share_of_atoms": 0.246, "formation_energy_eV_per_atom": -0.057, "structure_is_by_analogy": true}], "energy_above_that_mixture_meV_per_atom": 15}, "measured": ["Measured on AgIn2 (C16, I4/mcm): band gap 0 eV (a metal, no gap).", "Measured on In2Ag (I4/mcm): volume 22.17 Å³/atom (diffraction)."], "structure": {"cell": {"a": 3.294, "b": 13.131, "c": 3.117}, "sites": [["Ag", "2a", 0, 0, 0], ["In", "4j", 0, 0.3508, 0.5]], "relaxed_in": "r²SCAN", "before_relaxation": {"source": "a calculated one from the Alexandria database", "space_group": "C2/m", "cell": {"a": 13.011, "b": 3.406, "c": 3.171, "beta": 91.1}, "sites": [["Ag", "2a", 0, 0, 0], ["In", "4i", 0.3513, 0, 0.4888]]}}, "notes_on_the_results": {"notes": ["DFT reaches this structure both by itself and after a learned potential has taken the relaxation's first steps. No distortion of lower symmetry was looked for, except any that an order of spins or orbitals brings, so the crystal may be unstable against one.", "The crystal's relaxation began in space group C2/m with 3 atoms in the primitive cell, and ended within 0.03 Å of the higher symmetry of space group Cmmm.", "The crystal lies 34 meV per atom above another structure of this formula, one built by analogy with a form of AuIn₂, in space group Fm-3m. That structure has a formation energy of −0.066 eV per atom and 24.2 Å³ per atom, and is listed with 3 atoms in its primitive cell. On its own mesh of k-points, that structure's gap is zero in r²SCAN.", "Another structure of this formula, a measured one (COD 1509415) in space group I4/mcm, lies 15 meV per atom below the crystal.", "No lower state came from starting with parallel spins."]}, "run_times": {"relaxation_and_ground_state": ["The learned potential PET-MAD, first guess at the structure, which DFT may not use (3 atoms): 42 s on 4 vCPUs (AMD EPYC).", "r²SCAN single point, 5 runs (3 atoms): from 9 s (448 k-points, light settings) to 15 s (448 k-points, spin-polarised, light settings) on 4 vCPUs (Intel Xeon), summing to 56 s.", "r²SCAN relaxation, 2 runs (3 atoms): 12 s (192 k-points, 6 steps) and 24 s (540 k-points, 8 steps) on 4 vCPUs (Intel Xeon).", "r²SCAN relaxation (3 atoms, 3,264 k-points, 6 steps): 14 s on 16 vCPUs (AMD EPYC).", "r²SCAN single point with band energies (3 atoms, 630 k-points, bands at 821 k-points): 21 s on 4 vCPUs (Intel Xeon).", "Together these used 14 vCPU-minutes."]}}